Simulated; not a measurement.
{"formula": "Ba2Zn4InSn3", "space_group": "P-4m2", "property": "electric field gradients and quadrupole couplings", "method": {"name": "r²SCAN", "program": "dft", "known_error": "In our tests on 74 crystals, 83 quadrupole couplings of various elements lay typically 10% from the measured ones, and within 25% four times in five, though small ones can be far off."}, "notes": ["The gradients are for atoms at rest. Vzz is the tensor's principal value of largest size. A coupling is the size of eQVzz/h, for the isotope's tabulated quadrupole moment Q (Stone, IAEA, INDC(NDS)-0833, 2021). A site's number counts its element's sites in the structure's order.", "Spin–orbit coupling is left out, which can move the gradients at and beside In and Sn. In our tests it moved some heavy elements' by next to nothing, and Bi's in Bi₂Se₃ by over half."], "values": {"sites": {"Ba": {"Vzz_1e21_V_per_m2": 4.12, "asymmetry": 0.39, "isotope": "137Ba", "quadrupole_coupling_size_MHz": 23.5, "highest_NQR_line_MHz": 12.0}, "Zn1": {"Vzz_1e21_V_per_m2": -2.43, "asymmetry": 0.0, "isotope": "67Zn", "quadrupole_coupling_size_MHz": 7.16, "highest_NQR_line_MHz": 2.15}, "Zn2": {"Vzz_1e21_V_per_m2": -2.65, "asymmetry": 0.0, "isotope": "67Zn", "quadrupole_coupling_size_MHz": 7.83, "highest_NQR_line_MHz": 2.35}, "Zn3": {"Vzz_1e21_V_per_m2": -1.74, "asymmetry": 0.45, "isotope": "67Zn", "quadrupole_coupling_size_MHz": 5.15, "highest_NQR_line_MHz": 1.49}, "In": {"Vzz_1e21_V_per_m2": -15.0, "asymmetry": 0.0, "Vzz_axis": "along c", "isotope": "115In", "quadrupole_coupling_size_MHz": 279, "highest_NQR_line_MHz": 46.6}, "Sn1": {"Vzz_1e21_V_per_m2": -16.2, "asymmetry": 0.0}, "Sn2": {"Vzz_1e21_V_per_m2": 1.19, "asymmetry": 0.2}}}, "structure": {"cell": {"a": 4.711, "c": 11.45}, "sites": [["Ba", "2g", 0, 0.5, 0.2412], ["Zn", "1a", 0, 0, 0], ["Zn", "1b", 0.5, 0.5, 0], ["Zn", "2g", 0, 0.5, 0.6366], ["In", "1c", 0.5, 0.5, 0.5], ["Sn", "1d", 0, 0, 0.5], ["Sn", "2g", 0, 0.5, 0.872]], "relaxed_in": "r²SCAN", "starting_structure": "a calculated one from the Alexandria database"}, "ground_state": {"method": "r²SCAN", "program": "dft", "energy_above_hull_meV_per_atom": 0, "magnetic_order": "none"}, "notes_on_the_results": {"notes": ["By Löwdin's projections, In's p orbital along the axis of Vzz holds 1.04 electrons, and the two across it 0.72 each on average. These counts move charge from anions to cations, so they compare only between sites with like neighbours, and to about 0.03 electron. In our tests such counts followed large changes of a gradient, but not always those of about 10%.", "At Ba, Zn1, Zn2, Zn3, Sn1 and Sn2, a coarser mesh of k-points may change the gradient by up to a quarter, or by 0.04 × 10²¹ V/m² where it is small."]}, "run_times": {"this_property": ["r²SCAN single point with electric field gradients, 2 runs (10 atoms): 18 s (726 k-points) and 22 s (1,568 k-points) on 16 vCPUs (AMD EPYC).", "r²SCAN single point (10 atoms, 384 k-points): 53 s on 4 vCPUs (Intel Xeon).", "Together these used 14 vCPU-minutes."]}}